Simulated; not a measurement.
{"material": "amorphous SiO₂/largely crystalline HfO₂ with an oxide layer of 50% Gd and 50% Tm", "family": "dipole layers between amorphous silica and largely crystalline hafnia", "design": {"dopant": "Tm", "codopant": "Gd", "share": 50}, "added_cations_1e14_per_cm2": {"Gd": 3.63, "Tm": 3.63}, "method": "Learned potentials made this structure. NEP89 quenched the two films, and PET-MAD relaxed them, and then, with every mass set to 25 u, melted the middle of the stack at 5000 K, held it at 3200 K for 4.5 ps, cooled it to 1400 K in 9 ps and then to 100 K, and relaxed it. r²SCAN in VASP at 420 eV (PAW, Γ point, dipole correction) then relaxed it for up to 12 steps, towards 0.12 eV/Å. Atoms tagged 0 stayed where the potentials put them, and those tagged 2 moved as one body. A threshold shift is the vacuum step of a blank, which is the same stack with a layer of HfO₂, less this stack's. The learned potential is poor for open 4f shells, so it melted Y in place of Gd, and only the DFT relaxation tells the two apart. There Gd is trivalent, with its 4f electrons held in the core, so their levels are left out of the gap. The learned potential is poor for open 4f shells, so it melted Lu in place of Tm, and only the DFT relaxation tells the two apart. There Tm is trivalent, with its 4f electrons held in the core, so their levels are left out of the gap. Our DFT code has no PAW file of Eu, Gd or Yb with 4f in the core, so VASP calculated these cells. The undoped ones are our DFT code's.", "check_against_measurements": "This method missed its check: for six elements, differences between mean shifts were 0.32 V off, where 0.25 was allowed and predicting no change gives 0.44. That supports a large change's direction, and not its size. The other quantities are unchecked. Measured with Gd alone, in other stacks: about −0.35 V from a cap of unknown dose, though +0.11 V without the gate's silicon overlayer (Caraveo-Frescas et al., Applied Physics Letters, 2012). No measured shift was compared for Tm.", "limits": "There is no silicon channel, gate metal or fixed charge, and the layer was put at the interface by hand. The potentials have no explicit long-range electrostatics. PET-MAD's energies favour large dipoles more than r²SCAN's do, so it probably exaggerates differences between layers. The slab's free faces can set its gap. The melt's height is fixed by an assumed volume for each oxide, which the added thickness mostly repeats.", "note": "This is one small glass. Its step scatters from glass to glass by 0.6 to 1.2 V, depending on the layer, so only the mean of many is a prediction. A state's shares are of its weight inside VASP's PAW spheres, and another division would give other shares.", "caution": "Some of these results are doubtful; see the notes after them.", "zero_of_the_shifts": "The blank only adds HfO₂ to HfO₂, which should shift nothing, yet its vacuum step lies 0.26 ± 0.05 V from that of the stack with no layer, for an unknown cause. So the zero of these shifts is unsure by about that much, and those from the blank were mostly more negative than the measured ones.", "threshold_shift_of_all_cells_V": {"mean": -0.281, "standard_error": 0.082, "cells": 128, "mean_from_the_stack_with_no_layer": -0.016}, "r2SCAN": {"vacuum_step_hafnia_less_silica_eV": -1.012, "slab_gap_eV": 4.078, "highest_filled_state_shares": {"O": 0.88, "Si": 0.0, "Hf": 0.1, "Gd": 0.02, "Tm": 0.0}, "lowest_empty_state_shares": {"O": 0.17, "Si": 0.0, "Hf": 0.81, "Gd": 0.01, "Tm": 0.0}, "threshold_shift_V": 0.264, "largest_force_left_eV_per_angstrom": 0.313, "dopants": {"Gd": {"effective_coordination_number": 5.39, "oxygen_bond_angstrom": 2.3, "share_of_its_oxygens_on_Si": 0.42, "share_of_its_oxygens_on_Hf": 0.58}, "Tm": {"effective_coordination_number": 5.02, "oxygen_bond_angstrom": 2.195, "share_of_its_oxygens_on_Si": 0.76, "share_of_its_oxygens_on_Hf": 0.41}}, "Si_O_Si_bridges": 40, "oxygens_on_one_Si": 16, "O_O_bonds": 0}, "structure_from_the_learned_potentials": {"cell_angstrom": [10.5, 10.5, 29.0], "elements": "O Si Si O Si Si O O O O O O O O Si Si O Si O O Si O Si O O O O O O O O O Si Si Si Si O Si O O O O O O O O O Si Si Si O O Si O Si Si Si O O Si O Si O O O O O O O O Si O O O O Hf O Hf Hf O O Hf O O Hf O O O O O O O O O Hf O O O O Hf Hf O Hf Hf Hf O O Hf O Hf O O Hf Hf Hf O Hf O Hf Hf O Hf O O O O O O O O O O O O Hf O O Hf O O Hf Hf O O Gd O O Tm Tm O Gd O Gd Tm O O O O O Tm Gd O O O", "tags": "00111101010010011110101010000111100000111001111110000100010111100000100121211221211121122222111212121221122221222221121211111112212111122221121211111111111111111111", "positions_angstrom": [[3.792, 8.636, 7.613], [7.759, 6.128, 5.88], [9.824, 1.095, 9.368], [6.475, 8.471, 12.322], [0.148, 8.618, 8.931], [1.561, 0.903, 11.224], [2.529, 9.743, 5.684], [3.845, 5.322, 9.779], [0.84, 8.974, 7.487], [9.598, 7.364, 8.913], [9.82, 1.981, 8.016], [0.315, 0.647, 5.996], [1.208, 8.324, 10.058], [5.934, 2.507, 5.59], [5.158, 8.145, 8.354], [4.731, 5.363, 15.461], [7.48, 3.177, 11.706], [3.189, 1.22, 9.072], [4.62, 1.927, 12.848], [5.305, 6.587, 7.972], [8.937, 5.845, 14.976], [7.894, 6.068, 7.491], [3.495, 5.627, 11.338], [7.062, 10.428, 5.544], [6.557, 3.304, 9.345], [6.581, 5.103, 5.432], [7.075, 1.338, 7.742], [5.059, 8.904, 5.307], [7.426, 7.683, 5.471], [5.143, 8.534, 9.896], [4.566, 6.821, 11.792], [4.077, 9.37, 12.196], [7.388, 4.238, 10.38], [0.003, 4.905, 6.019], [1.467, 10.311, 6.769], [2.9, 5.617, 5.813], [6.392, 8.9, 7.612], [5.436, 4.038, 5.897], [3.823, 4.229, 12.116], [2.11, 6.189, 11.933], [8.684, 1.353, 10.47], [0.161, 3.307, 5.866], [8.515, 2.015, 5.693], [6.181, 1.05, 10.391], [0.896, 10.334, 12.214], [0.629, 1.653, 10.164], [3.475, 2.51, 10.149], [7.387, 1.538, 11.385], [6.079, 1.798, 8.928], [7.073, 1.446, 6.123], [10.377, 5.223, 7.618], [4.625, 1.343, 8.321], [3.629, 8.592, 5.977], [8.751, 4.804, 9.659], [6.535, 8.962, 5.973], [9.963, 1.967, 6.396], [4.356, 5.309, 8.237], [9.756, 7.139, 14.303], [9.2, 5.596, 5.298], [3.624, 2.648, 11.798], [2.725, 0.195, 10.289], [5.103, 8.361, 11.486], [9.797, 10.004, 9.176], [1.372, 5.433, 5.345], [4.016, 4.548, 5.226], [2.956, 5.472, 7.439], [5.168, 4.098, 7.513], [2.117, 0.875, 7.843], [7.957, 5.033, 13.966], [3.246, 7.139, 5.405], [9.157, 5.873, 8.471], [7.246, 0.922, 12.86], [4.321, 7.522, 23.774], [3.177, 4.987, 15.111], [0.823, 10.336, 23.729], [2.938, 2.578, 18.937], [0.121, 6.279, 19.115], [0.823, 3.716, 22.239], [4.323, 8.968, 22.252], [7.899, 3.249, 20.148], [6.075, 5.131, 21.757], [10.248, 1.572, 19.836], [4.432, 8.86, 20.25], [1.615, 1.077, 19.459], [4.322, 3.715, 22.241], [9.047, 2.17, 15.017], [2.334, 4.282, 18.133], [6.075, 10.381, 21.767], [0.822, 5.082, 23.714], [7.82, 10.335, 23.728], [7.825, 5.082, 23.714], [2.573, 5.13, 21.758], [4.528, 3.142, 20.053], [6.494, 1.191, 18.239], [1.817, 6.204, 18.078], [7.82, 2.278, 23.77], [0.305, 9.762, 15.351], [7.82, 7.522, 23.773], [9.064, 4.31, 17.605], [6.072, 6.378, 23.344], [6.044, 7.819, 16.05], [4.321, 2.276, 23.772], [0.823, 8.969, 22.254], [9.129, 4.751, 19.469], [2.397, 9.168, 15.606], [2.573, 2.601, 21.957], [9.573, 7.855, 21.962], [7.822, 8.969, 22.253], [9.571, 10.382, 21.772], [2.696, 9.524, 19.47], [6.072, 7.855, 21.961], [2.572, 10.382, 21.77], [9.572, 6.376, 23.344], [9.571, 1.134, 23.353], [2.572, 6.377, 23.344], [0.699, 9.04, 20.081], [5.009, 0.29, 17.223], [0.822, 2.278, 23.769], [9.492, 8.006, 19.469], [6.072, 1.13, 23.351], [3.032, 9.812, 17.476], [5.863, 1.59, 20.008], [7.365, 9.163, 15.124], [0.399, 3.425, 20.032], [1.598, 7.196, 16.344], [3.761, 2.019, 17.222], [8.007, 6.735, 16.013], [9.572, 2.603, 21.958], [4.326, 10.334, 23.726], [9.369, 8.628, 17.64], [4.324, 5.081, 23.714], [4.994, 6.185, 16.854], [8.034, 6.433, 19.494], [10.229, 4.934, 15.367], [10.059, 3.036, 16.465], [9.573, 5.13, 21.757], [6.071, 2.602, 21.958], [7.821, 3.717, 22.24], [2.573, 7.856, 21.962], [4.222, 0.688, 19.341], [9.182, 8.611, 15.707], [2.572, 1.132, 23.352], [7.815, 8.942, 20.159], [0.822, 7.522, 23.773], [3.539, 2.541, 15.152], [2.105, 2.085, 12.262], [2.145, 8.046, 13.961], [1.472, 6.132, 14.449], [5.47, 10.31, 13.713], [5.462, 3.932, 15.22], [7.065, 2.749, 14.274], [6.642, 5.498, 10.961], [0.604, 1.035, 14.172], [6.702, 6.384, 12.79], [5.915, 8.855, 17.742], [4.585, 9.102, 15.41], [2.677, 0.433, 14.682], [5.398, 6.492, 14.448], [5.565, 1.179, 15.382], [2.091, 8.468, 11.898], [6.114, 7.652, 19.592], [9.856, 1.691, 17.982], [2.787, 7.54, 18.966], [1.283, 2.616, 15.502]]}, "structure_after_r2SCAN": {"cell_angstrom": [10.5, 10.5, 29.0], "elements": "O Si Si O Si Si O O O O O O O O Si Si O Si O O Si O Si O O O O O O O O O Si Si Si Si O Si O O O O O O O O O Si Si Si O O Si O Si Si Si O O Si O Si O O O O O O O O Si O O O O Hf O Hf Hf O O Hf O O Hf O O O O O O O O O Hf O O O O Hf Hf O Hf Hf Hf O O Hf O Hf O O Hf Hf Hf O Hf O Hf Hf O Hf O O O O O O O O O O O O Hf O O Hf O O Hf Hf O O Gd O O Tm Tm O Gd O Gd Tm O O O O O Tm Gd O O O", "tags": "00111101010010011110101010000111100000111001111110000100010111100000100121211221211121122222111212121221122221222221121211111112212111122221121211111111111111111111", "positions_angstrom": [[3.792, 8.636, 7.613], [7.759, 6.128, 5.88], [9.851, 1.099, 9.369], [6.545, 8.549, 12.269], [0.163, 8.599, 8.93], [1.579, 0.914, 11.2], [2.529, 9.743, 5.684], [3.881, 5.321, 9.787], [0.84, 8.974, 7.487], [9.579, 7.373, 8.91], [9.82, 1.981, 8.016], [0.315, 0.647, 5.996], [1.245, 8.246, 10.015], [5.934, 2.507, 5.59], [5.158, 8.145, 8.354], [4.982, 5.422, 15.415], [7.529, 3.175, 11.693], [3.19, 1.223, 9.056], [4.679, 1.905, 12.75], [5.305, 6.587, 7.972], [9.154, 5.85, 14.924], [7.894, 6.068, 7.491], [3.571, 5.636, 11.354], [7.062, 10.428, 5.544], [6.548, 3.311, 9.357], [6.581, 5.103, 5.432], [7.075, 1.338, 7.742], [5.059, 8.904, 5.307], [7.426, 7.683, 5.471], [5.171, 8.526, 9.887], [4.626, 6.836, 11.79], [4.128, 9.396, 12.13], [7.404, 4.235, 10.386], [0.003, 4.905, 6.019], [1.467, 10.311, 6.769], [2.9, 5.617, 5.813], [6.392, 8.9, 7.612], [5.436, 4.038, 5.897], [3.862, 4.217, 12.105], [2.18, 6.186, 11.959], [8.704, 1.361, 10.446], [0.161, 3.307, 5.866], [8.515, 2.015, 5.693], [6.211, 1.042, 10.383], [0.92, 10.334, 12.174], [0.654, 1.685, 10.151], [3.457, 2.523, 10.109], [7.422, 1.537, 11.375], [6.083, 1.799, 8.93], [7.073, 1.446, 6.123], [10.377, 5.223, 7.618], [4.625, 1.343, 8.321], [3.629, 8.592, 5.977], [8.756, 4.812, 9.658], [6.535, 8.962, 5.973], [9.963, 1.967, 6.396], [4.356, 5.309, 8.237], [9.93, 7.14, 14.185], [9.2, 5.596, 5.298], [3.657, 2.648, 11.75], [2.738, 0.191, 10.272], [5.162, 8.361, 11.477], [9.856, 10.003, 9.214], [1.372, 5.433, 5.345], [4.016, 4.548, 5.226], [2.956, 5.472, 7.439], [5.168, 4.098, 7.513], [2.117, 0.875, 7.843], [8.171, 5.024, 13.923], [3.246, 7.139, 5.405], [9.157, 5.873, 8.471], [7.32, 0.929, 12.848], [4.551, 7.735, 23.616], [3.42, 5.09, 15.055], [1.053, 10.549, 23.571], [3.196, 2.73, 18.848], [0.352, 6.403, 19.004], [1.053, 3.929, 22.081], [4.553, 9.181, 22.094], [8.084, 3.434, 20.021], [6.305, 5.344, 21.6], [10.526, 1.682, 19.765], [4.663, 9.045, 20.106], [1.874, 1.23, 19.323], [4.552, 3.928, 22.083], [9.289, 2.183, 14.992], [2.6, 4.424, 18.05], [6.305, 10.594, 21.61], [1.052, 5.295, 23.556], [8.05, 10.548, 23.571], [8.055, 5.296, 23.556], [2.803, 5.343, 21.6], [4.774, 3.373, 19.92], [6.756, 1.353, 18.122], [2.061, 6.33, 18.015], [8.05, 2.491, 23.612], [0.515, 9.758, 15.326], [8.05, 7.736, 23.615], [9.241, 4.408, 17.48], [6.302, 6.591, 23.186], [6.24, 7.921, 15.934], [4.55, 2.489, 23.614], [1.053, 9.182, 22.096], [9.368, 4.891, 19.319], [2.613, 9.194, 15.548], [2.803, 2.814, 21.799], [9.803, 8.068, 21.805], [8.052, 9.182, 22.095], [9.801, 10.595, 21.615], [2.926, 9.7, 19.348], [6.302, 8.068, 21.803], [2.802, 10.595, 21.612], [9.802, 6.589, 23.186], [9.801, 1.347, 23.195], [2.802, 6.59, 23.186], [0.913, 9.231, 19.945], [5.256, 0.436, 17.204], [1.052, 2.491, 23.611], [9.715, 8.126, 19.378], [6.302, 1.343, 23.193], [3.295, 9.947, 17.377], [6.141, 1.853, 19.874], [7.596, 9.174, 15.033], [0.625, 3.571, 19.899], [1.82, 7.263, 16.277], [3.988, 2.14, 17.15], [8.234, 6.762, 15.949], [9.801, 2.816, 21.801], [4.556, 10.547, 23.568], [9.553, 8.679, 17.543], [4.553, 5.294, 23.557], [5.242, 6.279, 16.789], [8.288, 6.561, 19.388], [10.464, 4.949, 15.28], [10.267, 3.096, 16.422], [9.803, 5.343, 21.599], [6.3, 2.815, 21.8], [8.051, 3.93, 22.082], [2.803, 8.069, 21.804], [4.496, 0.893, 19.271], [9.389, 8.61, 15.622], [2.802, 1.346, 23.194], [8.038, 9.076, 20.024], [1.052, 7.735, 23.615], [3.718, 2.62, 15.075], [2.146, 2.088, 12.238], [2.287, 8.103, 13.902], [1.68, 6.164, 14.358], [5.468, 10.389, 13.619], [5.673, 3.97, 15.211], [7.293, 2.76, 14.307], [6.679, 5.492, 11.007], [0.765, 1.052, 14.161], [7.017, 6.505, 12.754], [6.111, 8.986, 17.598], [4.734, 9.042, 15.24], [2.884, 0.453, 14.604], [5.692, 6.499, 14.375], [5.73, 1.203, 15.332], [2.156, 8.494, 11.847], [6.312, 7.72, 19.456], [10.051, 1.779, 17.947], [2.99, 7.71, 18.865], [1.488, 2.658, 15.51]]}, "notes_on_the_results": {"known_limit": "Where our DFT code holds a lanthanide's 4f shell in the core, it uses pslibrary's PAW files with an added f projector. That projector was set by agreement with VASP, so a repeat in VASP isn't wholly independent. "}, "run_times": ["melt and quench of 2 cells with the learned potential PET-MAD, 64 runs (164 atoms): 3,252 to 5,712 s each on 4 vCPUs (AMD EPYC, Intel Xeon).", "r²SCAN relaxation in VASP, 128 runs (164 atoms): 1,380 to 11,804 s each on 16 vCPUs (AMD EPYC, Intel Xeon).", "HSE06 single point in VASP, 4 runs (164 atoms): 1,364 to 2,276 s each on 16 vCPUs (AMD EPYC)."]}